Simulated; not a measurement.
{"material": "amorphous Hf₀.₆Y₀.₄O₁.₈ on 4H-SiC", "family": "amorphous insulators on GaN and silicon carbide", "design": {"channel": "4H-SiC", "host": "Hf", "guest": "Y", "share": 0.4, "nitrogen": 0}, "what": "one cell of amorphous Hf₀.₆Y₀.₄O₁.₈", "formula": "Hf21Y14O63", "method": "Quenched from the melt with the learned potential PET-MAD, which also gave the vibrations, and relaxed with its cell in r²SCAN (our DFT code). The gap with vibrations is from one snapshot, so its difference from the gap at rest is noisy. A gap is at Γ. It passes over one filled level for every 20 anions, and up to as many empty ones that are spread over fewer than ten atoms. The optical permittivity is from r²SCAN in VASP.", "check_against_measurements": {"summary": "Barriers for holes were compared with 18 photoemission values from three groups, mostly of simple oxides on GaN. A change of insulator within one group's values was 0.63 eV off, against 1.03 eV for predicting no change, but among the metal oxides alone it was hardly better than predicting no change. Barriers for electrons failed the same check (1.6 eV off, no better than no change), and oxynitrides, the interface's own dipole and the other properties are unchecked.", "properties": {"barrier for holes": {"bar": "missed, with an error in a change of 0.63 eV, where 0.5 was allowed and predicting no change gives 1.03", "least_change_taken_as_resolved": "0.65 eV"}}, "failed": {"barrier for electrons": "an error in a change of 1.63 eV, against a bar of 0.50 and 1.60 for predicting no change"}}, "known_limit": "Against 12 measured cases on GaN and SiC, ten of this method's conduction edges were within about 0.8 eV, as often high as low. MgO's was about 3 eV too low, and that of an oxide of Al and Ti 1.5 eV too high. So a change in the barrier for electrons between insulators was no better than predicting none.", "caveats": ["By our own rule, a cell is partly crystallised if its cations' strongest Bragg peak is over half a perfect crystal's. Glassy ones have 0.15 to 0.4 of it, and some lie between.", "The hybrid's gaps of these glasses can miss those of real films by about 2 eV either way. Silica's is 9.9 eV against a measured 8.9 (Afanas'ev and Stesmans, 2000), and MgO's barriers on GaN are 2.3 eV for holes and 0.1 for electrons, against a measured 1.2 and 2.8 (Supardan and colleagues, 2019)."], "quench_ps": 14.1, "partly_crystallised": false, "density_g_cm3": 7.219, "optical_permittivity_zz": 3.82, "gap_ev": {"r2scan": 4.683, "hse06": 5.72, "dielectric_dependent_pbe0": 6.575, "dielectric_dependent_pbe0_with_vibrations": 6.146}, "cations": {"Hf": {"anions_around": 6.19, "median_bond_angstrom": 2.092}, "Y": {"anions_around": 7.143, "median_bond_angstrom": 2.338}}, "largest_force_left_ev_angstrom": 0.044, "structure_from_learned_potential": {"lattice_angstrom": [[11.172, 0.0, 0.0], [0.0, 11.172, 0.0], [0.0, 0.0, 11.172]], "sites_fractional": [["O", 0.1563, 0.0667, 0.6322], ["O", 0.2327, 0.4172, 0.1613], ["O", 0.4707, 0.7217, 0.1747], ["O", 0.1839, 0.5918, 0.366], ["Hf", 0.0224, 0.9568, 0.5115], ["Y", 0.7071, 0.6444, 0.9121], ["O", 0.0704, 0.5251, 0.9989], ["Hf", 0.2522, 0.2958, 0.029], ["Hf", 0.7929, 0.4457, 0.2822], ["O", 0.2902, 0.1191, 0.9854], ["O", 0.2234, 0.8626, 0.9608], ["Hf", 0.0118, 0.2259, 0.2725], ["O", 0.9753, 0.8192, 0.372], ["O", 0.4815, 0.9068, 0.9778], ["O", 0.3078, 0.3495, 0.48], ["Hf", 0.7485, 0.1445, 0.1923], ["O", 0.3088, 0.4421, 0.9176], ["O", 0.9493, 0.4994, 0.758], ["Hf", 0.8489, 0.7023, 0.4754], ["Y", 0.9395, 0.3659, 0.9916], ["O", 0.6953, 0.2939, 0.5993], ["O", 0.0694, 0.0336, 0.8895], ["Y", 0.8664, 0.7988, 0.1924], ["O", 0.6685, 0.5597, 0.2392], ["Y", 0.4671, 0.4448, 0.7992], ["Hf", 0.6205, 0.3749, 0.0193], ["Y", 0.0566, 0.4611, 0.5281], ["O", 0.4718, 0.5042, 0.616], ["Hf", 0.342, 0.5265, 0.4867], ["O", 0.6898, 0.06, 0.5791], ["O", 0.1396, 0.178, 0.1509], ["O", 0.9014, 0.5516, 0.3773], ["O", 0.1266, 0.6919, 0.8204], ["Hf", 0.8155, 0.1871, 0.5107], ["Hf", 0.5097, 0.8714, 0.7834], ["Y", 0.476, 0.1388, 0.9464], ["Y", 0.1701, 0.903, 0.7735], ["O", 0.5476, 0.0478, 0.792], ["Hf", 0.6666, 0.9331, 0.4408], ["O", 0.6843, 0.6153, 0.4786], ["O", 0.5893, 0.2947, 0.861], ["Y", 0.1477, 0.7848, 0.2937], ["Y", 0.549, 0.1773, 0.6527], ["Hf", 0.6627, 0.9178, 0.0285], ["Hf", 0.0948, 0.5065, 0.2307], ["O", 0.7941, 0.9716, 0.139], ["O", 0.5142, 0.8788, 0.3699], ["O", 0.9918, 0.0982, 0.3978], ["O", 0.9121, 0.3289, 0.5859], ["O", 0.7176, 0.082, 0.3577], ["O", 0.5915, 0.8503, 0.6167], ["O", 0.8633, 0.264, 0.8327], ["O", 0.2469, 0.6772, 0.1081], ["O", 0.3516, 0.8771, 0.7074], ["O", 0.7288, 0.7886, 0.3391], ["Y", 0.7946, 0.9326, 0.6997], ["Hf", 0.9591, 0.6849, 0.7416], ["O", 0.6208, 0.1016, 0.0687], ["O", 0.5405, 0.5284, 0.9877], ["Y", 0.1568, 0.4767, 0.805], ["O", 0.4391, 0.5356, 0.3234], ["O", 0.9903, 0.6451, 0.5678], ["O", 0.2654, 0.9285, 0.1912], ["O", 0.4062, 0.0956, 0.542], ["O", 0.6708, 0.5148, 0.7417], ["O", 0.139, 0.3186, 0.6684], ["O", 0.6918, 0.3189, 0.1732], ["O", 0.998, 0.8637, 0.6834], ["O", 0.0812, 0.3659, 0.3547], ["O", 0.9109, 0.7157, 0.9209], ["O", 0.9145, 0.0814, 0.6252], ["O", 0.9057, 0.1914, 0.1256], ["O", 0.9386, 0.4161, 0.181], ["O", 0.0163, 0.6633, 0.1808], ["O", 0.8332, 0.8875, 0.5161], ["O", 0.6985, 0.8749, 0.8632], ["Hf", 0.5585, 0.679, 0.3305], ["Hf", 0.3548, 0.8258, 0.0863], ["O", 0.4485, 0.6935, 0.4947], ["O", 0.7711, 0.4607, 0.9639], ["O", 0.4417, 0.3103, 0.0597], ["O", 0.8358, 0.2766, 0.3493], ["Hf", 0.2754, 0.2195, 0.5937], ["O", 0.7057, 0.7563, 0.0769], ["Hf", 0.801, 0.3868, 0.7226], ["Hf", 0.0812, 0.7049, 0.004], ["Y", 0.3749, 0.9003, 0.5106], ["Hf", 0.5894, 0.6448, 0.6264], ["O", 0.1852, 0.8867, 0.4619], ["O", 0.1101, 0.2991, 0.9144], ["O", 0.0418, 0.8746, 0.1125], ["O", 0.3854, 0.2669, 0.7254], ["Hf", 0.1428, 0.016, 0.0519], ["O", 0.2183, 0.5406, 0.6194], ["O", 0.7871, 0.7177, 0.6779], ["Y", 0.0309, 0.1815, 0.7576], ["Y", 0.3944, 0.5318, 0.1327], ["O", 0.5327, 0.6929, 0.801]]}, "structure_after_r2scan": {"lattice_angstrom": [[11.492, -0.132, -0.138], [-0.132, 10.799, 0.207], [-0.138, 0.207, 11.131]], "sites_fractional": [["O", 0.1513, 0.0746, 0.6332], ["O", 0.2648, 0.4063, 0.1659], ["O", 0.5064, 0.7673, 0.1621], ["O", 0.1815, 0.593, 0.3742], ["Hf", 0.0154, 0.9601, 0.5135], ["Y", 0.7186, 0.6422, 0.9101], ["O", 0.097, 0.5257, 0.0104], ["Hf", 0.2565, 0.296, 0.0252], ["Hf", 0.7815, 0.4516, 0.2293], ["O", 0.2889, 0.1152, 0.9896], ["O", 0.2145, 0.858, 0.9665], ["Hf", 0.9987, 0.2387, 0.2629], ["O", 0.973, 0.8238, 0.3783], ["O", 0.4599, 0.904, 0.9616], ["O", 0.297, 0.3588, 0.4906], ["Hf", 0.7391, 0.1261, 0.1767], ["O", 0.312, 0.4477, 0.9152], ["O", 0.9516, 0.4963, 0.7947], ["Hf", 0.8441, 0.7, 0.456], ["Y", 0.9477, 0.3759, 0.9834], ["O", 0.7099, 0.3062, 0.5837], ["O", 0.0695, 0.0316, 0.8819], ["Y", 0.8733, 0.7843, 0.1866], ["O", 0.627, 0.5398, 0.2454], ["Y", 0.4662, 0.4469, 0.806], ["Hf", 0.62, 0.3544, 0.0142], ["Y", 0.0822, 0.4529, 0.5198], ["O", 0.4811, 0.488, 0.6142], ["Hf", 0.345, 0.5392, 0.4945], ["O", 0.688, 0.0707, 0.5713], ["O", 0.1228, 0.1827, 0.1421], ["O", 0.8584, 0.5976, 0.3124], ["O", 0.1224, 0.6953, 0.8194], ["Hf", 0.8214, 0.194, 0.4986], ["Hf", 0.5052, 0.8623, 0.786], ["Y", 0.4687, 0.1255, 0.9273], ["Y", 0.1727, 0.9018, 0.7698], ["O", 0.5597, 0.042, 0.7761], ["Hf", 0.6681, 0.9362, 0.4429], ["O", 0.6802, 0.6273, 0.4814], ["O", 0.5926, 0.2859, 0.8527], ["Y", 0.1449, 0.791, 0.3037], ["Y", 0.557, 0.1944, 0.6469], ["Hf", 0.6334, 0.8774, 0.0578], ["Hf", 0.1263, 0.5031, 0.2168], ["O", 0.7789, 0.9527, 0.1328], ["O", 0.5133, 0.8876, 0.3778], ["O", 0.9758, 0.1096, 0.4001], ["O", 0.932, 0.3244, 0.5866], ["O", 0.7303, 0.0852, 0.3518], ["O", 0.5986, 0.8477, 0.6253], ["O", 0.8576, 0.2696, 0.8278], ["O", 0.272, 0.6663, 0.1218], ["O", 0.3501, 0.8826, 0.706], ["O", 0.7217, 0.8011, 0.329], ["Y", 0.7712, 0.9356, 0.7096], ["Hf", 0.9537, 0.6847, 0.7438], ["O", 0.6056, 0.0791, 0.0628], ["O", 0.5539, 0.5184, 0.9813], ["Y", 0.1614, 0.4879, 0.8073], ["O", 0.4181, 0.5697, 0.3241], ["O", 0.9459, 0.6019, 0.5737], ["O", 0.2615, 0.9274, 0.1968], ["O", 0.406, 0.1083, 0.5425], ["O", 0.6832, 0.5066, 0.7475], ["O", 0.1491, 0.3272, 0.6747], ["O", 0.6673, 0.2984, 0.1804], ["O", 0.0076, 0.8525, 0.6713], ["O", 0.0957, 0.3626, 0.3483], ["O", 0.9225, 0.7135, 0.929], ["O", 0.9083, 0.0756, 0.6272], ["O", 0.8853, 0.1999, 0.1164], ["O", 0.9663, 0.4165, 0.1758], ["O", 0.0406, 0.6647, 0.1819], ["O", 0.8226, 0.8769, 0.5263], ["O", 0.6733, 0.8547, 0.8852], ["Hf", 0.5604, 0.6859, 0.3367], ["Hf", 0.3487, 0.8291, 0.0913], ["O", 0.454, 0.6988, 0.5099], ["O", 0.7754, 0.4606, 0.0334], ["O", 0.4468, 0.3019, 0.044], ["O", 0.8413, 0.3087, 0.344], ["Hf", 0.2779, 0.2179, 0.6064], ["O", 0.7226, 0.7225, 0.0834], ["Hf", 0.8162, 0.3944, 0.7046], ["Hf", 0.0846, 0.7121, 0.0052], ["Y", 0.3728, 0.9113, 0.5089], ["Hf", 0.5931, 0.6416, 0.6328], ["O", 0.1812, 0.8987, 0.4673], ["O", 0.1119, 0.3013, 0.9125], ["O", 0.0368, 0.882, 0.1144], ["O", 0.3878, 0.2499, 0.7434], ["Hf", 0.1375, 0.0215, 0.0486], ["O", 0.2252, 0.5598, 0.6216], ["O", 0.7831, 0.723, 0.7218], ["Y", 0.0259, 0.1877, 0.7512], ["Y", 0.4238, 0.5207, 0.1367], ["O", 0.5195, 0.6738, 0.7951]]}, "run_times": ["r²SCAN and HSE06 on the channel's crystal in our DFT code (8 atoms): 8 s on 16 vCPUs (Intel Xeon).", "melt, quench and vibrations of the glass with PET-MAD, 6 runs (98 atoms): 840 to 2,574 s each on 4 vCPUs (AMD EPYC, Intel Xeon).", "r²SCAN relaxation of the glass in our DFT code, 6 runs (98 atoms): 110 to 1,325 s each on 16 vCPUs (AMD EPYC, Intel Xeon).", "levels of the glass in our DFT code, once with HSE06 and twice with dielectric-dependent PBE0, 6 runs (98 atoms): 412 to 1,794 s each on 16 vCPUs (AMD EPYC, Intel Xeon).", "melt and quench of the insulator on the channel with PET-MAD, 10 runs (278 atoms): 1,078 to 1,983 s each on 16 vCPUs (AMD EPYC).", "r²SCAN relaxation of the stack in our DFT code, 10 runs (374 atoms): 321 to 508 s each on 16 vCPUs (Intel Xeon)."]}